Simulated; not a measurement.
{"material": "amorphous Si₂₀In₁₃Te₆₇", "nominal_atomic_percent": {"In": 13.0, "Si": 20.0, "Te": 67.0}, "how_its_cells_were_made": "A learned potential (a NEP) cooled 6 melts of about 100 atoms (starting temperature 1200 K) at 0.7 K/ps, under 0.3 GPa, and another, PET-MAD, annealed them. VASP, in r²SCAN+rVV10 without spin, then relaxed each glass's atoms and volume at 0 K. The melts were cooled under a load, which was chosen to bring six trial glasses near their measured densities. So fast a quench leaves more disorder than a real glass has, and the composition may really crystallise or unmix.", "cell": "Number 5 of 6. One cell's values scatter about the glass's.", "atoms_in_the_cell": {"In": 12, "Si": 20, "Te": 66}, "structure": {"method": "A learned potential's quench, last relaxed in r²SCAN+rVV10 by our DFT code.", "cubic_cell_side_angstrom": 15.098, "positions_angstrom": {"In": [[12.09, 8.18, 15.09], [13.37, 3.53, 13.37], [8.73, 13.67, 11.21], [13.25, 14.79, 13.08], [7.0, 11.21, 5.8], [4.89, 3.91, 11.54], [11.55, 11.48, 6.65], [5.17, 12.3, 12.91], [5.49, 3.72, 0.65], [7.62, 6.17, 10.88], [13.17, 0.57, 7.43], [10.5, 12.0, 2.05]], "Si": [[11.75, 10.96, 11.72], [2.74, 6.36, 8.62], [0.93, 11.98, 4.47], [9.13, 1.83, 5.73], [0.32, 13.41, 0.87], [5.69, 1.99, 4.05], [9.23, 9.62, 9.26], [10.47, 2.42, 8.82], [1.23, 5.7, 12.07], [2.15, 2.43, 13.96], [4.52, 9.18, 0.48], [8.83, 3.9, 2.62], [2.67, 4.43, 5.49], [7.12, 10.97, 2.04], [2.07, 7.71, 3.11], [7.47, 8.78, 2.86], [9.47, 7.85, 2.14], [1.23, 9.85, 5.44], [14.33, 13.41, 5.3], [11.3, 8.57, 8.78]], "Te": [[2.14, 8.35, 0.59], [5.9, 5.95, 13.07], [12.03, 13.32, 10.92], [5.76, 7.34, 1.68], [5.78, 12.21, 10.12], [10.25, 0.24, 7.44], [5.77, 0.8, 1.92], [2.62, 13.86, 12.78], [7.23, 8.19, 8.9], [13.72, 0.22, 1.23], [4.45, 5.55, 6.95], [0.18, 12.47, 13.56], [12.55, 10.81, 14.11], [13.87, 12.87, 7.79], [1.79, 13.11, 10.17], [11.22, 6.1, 9.15], [6.83, 3.71, 9.46], [0.54, 4.05, 6.72], [8.51, 3.86, 0.22], [11.89, 13.19, 4.46], [10.28, 5.86, 3.47], [10.08, 1.8, 3.41], [9.01, 11.82, 7.94], [2.32, 4.3, 10.19], [6.76, 4.3, 4.09], [3.86, 8.08, 10.08], [14.75, 0.79, 5.16], [11.28, 14.17, 0.39], [7.51, 8.52, 5.32], [6.89, 0.66, 5.88], [9.37, 7.7, 14.72], [11.22, 1.75, 13.04], [0.04, 11.29, 2.16], [6.06, 14.96, 9.87], [1.67, 1.92, 1.3], [13.87, 5.79, 11.85], [0.3, 1.7, 12.37], [3.51, 9.02, 4.69], [2.15, 4.92, 14.3], [13.02, 4.06, 0.98], [4.47, 1.66, 13.23], [4.27, 0.78, 7.91], [0.89, 9.9, 7.87], [12.93, 2.55, 9.36], [4.68, 11.38, 1.72], [7.26, 13.69, 14.27], [11.86, 8.75, 6.37], [2.64, 14.45, 1.31], [7.98, 12.78, 3.56], [3.27, 2.04, 4.92], [1.71, 0.47, 9.06], [14.88, 8.24, 4.06], [4.45, 11.93, 6.83], [11.44, 9.4, 2.68], [3.09, 13.3, 4.81], [5.26, 9.53, 13.2], [9.26, 10.36, 11.67], [14.12, 6.54, 0.89], [13.13, 9.47, 10.26], [0.51, 6.9, 7.6], [9.06, 2.44, 10.96], [10.28, 6.26, 11.73], [8.45, 11.22, 14.96], [9.58, 3.99, 6.99], [1.63, 8.15, 11.68], [2.57, 5.24, 3.09]]}}, "density": {"method": "The volume that VASP's r²SCAN+rVV10 gave after the learned potential's quench.", "known_error": "It was about 4% under the measured density in 32 chalcogenide glasses and films.", "g_per_cm3": 5.0}, "thermal_conductivity": {"method": "Calculated by the harmonic theory of Allen and Feldman, in r²SCAN+rVV10 without spin, by our plane-wave PAW DFT code. That relaxed the cell's atoms again at its volume, to 0.003 eV/Å, and found its force constants by perturbation theory, at 300 eV and Γ. They were interpolated to 4×4×4 wavevectors. The long-ranged forces of the Born charges are left out in this cell, where the filled and empty levels at that k-point, which may be a defect's, lie within 0.5 eV, and the levels there are smeared by 0.05 eV. A mode's diffusivity sums its couplings to the others by the heat flux, and we gave that sum's delta function a Gaussian's standard deviation of 0.31 meV, which is four spacings of the lower half of the modes. The modes have Bose–Einstein statistics, and the structure is frozen at every temperature. Anharmonicity, the long free paths of sound waves, any electrons' heat and a film's interfaces are left out.", "known_error": "It usually reads low, and it failed its check on changes. For about 35 chalcogenide glasses and films at room temperature, it gave a median of about 0.75 of the measured value, and 0.6 to 1.15 for eight in ten. Most bulk selenides read about 0.7, as did Ge₂Sb₂Te₅, the best-measured film, while one laboratory's films and two Te-rich glasses mostly read high. It followed the changes among bulk Ge–Ga–Se glasses, but among like tellurides it did worse than assuming none. Other temperatures are unchecked, and many such glasses soften or crystallise below 600 K.", "at_300_k_w_per_m_k": 0.117, "along_x_y_and_z_at_300_k_w_per_m_k": [0.116, 0.111, 0.123], "by_temperature_w_per_m_k": {"100 K": 0.11, "150 K": 0.114, "200 K": 0.115, "250 K": 0.116, "300 K": 0.117, "400 K": 0.117, "500 K": 0.117, "600 K": 0.118}}, "run_times": ["r²SCAN+rVV10 relaxation, perturbation theory and Allen–Feldman sums in our DFT code (98 atoms): 911 s on 16 vCPUs (AMD EPYC)."]}